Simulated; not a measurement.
{"formula": "LaFe2Si2", "space_group": "I4/mmm", "property": "phonon-limited electrical resistivity", "method": {"name": "An attempt at harmonic phonons and their coupling to the electrons by linear response in r²SCAN, without spin–orbit coupling, and then at the Boltzmann equation, whose result our own script scales to the converged plasma energy", "program": "dft", "known_error": "In our tests it gave 0.35 to 1.6 times the measured resistivities of 37 compounds, and typically 0.85 times."}, "notes": ["The DFT code relaxed the crystal again in r²SCAN, where its volume is 5.2% smaller and its atoms move by up to 0.18 Å. Linear response gave its harmonic phonons and their coupling to the electrons, on a mesh that stands for a supercell 11 Å wide. The electrons' smearing of 0.4 eV, with which the phonons were calculated, can hide a weak charge-density wave. For the sums over the Fermi surface, the phonons and their coupling were interpolated onto a much denser mesh.", "By Drude's formula, the resistivity is scaled from the plasma energy on the Fermi surface's mesh to the converged one. The mean free path isn't scaled, and its change with the mesh isn't given. With an eighth of the points on the mesh for the Fermi surface, the resistivity comes out within 1%, and the wire's differs by under 1%. The full mesh's density of states is within 3% of the converged one. The phonons' own mesh wasn't refined. At q = (0.5, 0, 0.5) in the reciprocal axes of the cell that is given, where a distortion would double the primitive cell, the phonons are merely interpolated, so an instability there could be missed.", "The remaining notes are on the crystal's structure and ground state.", "r²SCAN puts the magnetic metals Cr, Fe and Co too low in energy beside many of their compounds, so one that has been made can seem unstable, most of all where that element is among its competing phases.", "r²SCAN can give a metal moments that are too large, or that the real one lacks, and can choose the wrong order."], "caution": "Some of these results are doubtful; see the notes after them.", "structure": {"cell": {"a": 4.116, "c": 10.124}, "sites": [["La", "2a", 0, 0, 0], ["Fe", "4d", 0, 0.5, 0.25], ["Si", "4e", 0, 0, 0.3687]], "relaxed_in": "r²SCAN", "starting_structure": "a calculated one from the Materials Project"}, "values": {"resistivity_300K_microohm_cm": null}, "ground_state": {"method": "r²SCAN", "program": "dft", "energy_above_hull_meV_per_atom": 26, "magnetic_order": "antiferromagnetic"}, "notes_on_the_results": {"notes": ["No value is given. The ground state has moments, which a run in PBEsol didn't keep, and this calculation is of the crystal without them.", "The run's numbers follow all the same. They may be far off.", "By the Boltzmann equation, phonons give a perfect crystal 22.8 μΩ cm at 300 K, as the inverse of its mean conductivity. It is 32.7 in the plane of a and b, and 14.2 along c.", "Carriers, in r²SCAN: a plasma energy of 3.39 eV, 0.53 states per eV per atom at the Fermi level, and a root mean square speed of 0.37 × 10⁶ m/s. The plasma energy is a root mean square over directions. It is 2.78 in the plane of a and b, and 4.37 along c.", "Scattering: λ = 0.23, and λ_tr = 0.24 with each collision counted by how much it turns the current. Half of λ_tr comes from phonons under 19.1 meV. The lifetime, by Drude's formula, is 18.6 fs.", "In μΩ cm, the resistivity is 1207 λ_tr over the square of the plasma energy in eV, times 0.92 for how fully 300 K excites the phonons, and times 0.98 for the rest: the current favours the states that scatter least, and the bands change within kT of the Fermi level. With only the temperature and the phonons' excitation changed, as in Ziman's formula, it rises by 0.385% per K at 300 K, and falls to 2.94 μΩ cm at 77 K, where that formula errs high. Half of the resistivity at 77 K comes from phonons under 14.5 meV.", "The mean free path, weighted by the current, is 7.51 nm. A square wire 8 nm wide along c, the best of three directions at right angles, would have 26.1 μΩ cm, if its walls scatter every electron diffusely. Wires in other directions may differ: in our two tests on cubic metals, they gave up to 7% more in NiAl, and about twice as much in ReO₃.", "The remaining notes are on the crystal's structure and ground state.", "In its magnetic order, a distortion strains the crystal by up to 1.6%, which is averaged out in the structure that is given."]}, "run_times": {"this_property": ["r²SCAN single point, 2 runs (5 atoms): 5 s (128 k-points) and 11 s (1,125 k-points) on 4 vCPUs (AMD EPYC).", "r²SCAN relaxation (5 atoms, 512 k-points, 6 steps): 11 s on 4 vCPUs (AMD EPYC).", "r²SCAN DFPT electron–phonon coupling with its ground state, Boltzmann resistivity and Eliashberg equations (5 atoms, 432 k-points, 16-point q-mesh, 8,192-point fine k- and q-mesh): 46 min on 16 vCPUs (AMD EPYC).", "Together these used 12 vCPU-hours."]}}